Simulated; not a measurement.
{"formula": "CsKPuBr6", "space_group": "Cc", "property": "electric field gradients and quadrupole couplings", "method": {"name": "r²SCAN+U (U = 1 eV on Pu)", "program": "dft", "known_error": "In our tests on 74 crystals, none a known magnet or with a U, 83 quadrupole couplings lay typically 10% from the measured ones, but small ones can be far off, and in four salts with nearly degenerate d orbitals Fe's Mössbauer splittings were mostly 1.6 to 3 times too large."}, "notes": ["The gradients are for atoms at rest. Vzz is the tensor's principal value of largest size. A coupling is the size of eQVzz/h, for the isotope's tabulated quadrupole moment Q (Stone, IAEA, INDC(NDS)-0833, 2021). A site's number counts its element's sites in the structure's order.", "Spin–orbit coupling is left out, which can move the gradients at and beside Pu. In our tests it moved some heavy elements' by next to nothing, and Bi's in Bi₂Se₃ by over half.", "The gradients are those of the magnetic state, whose order, uneven filling of the orbitals or slight distortion can give a site a gradient or an asymmetry that the structure's symmetry forbids. Where it makes a site's atoms differ, the largest is given. An NQR line leaves out the hyperfine field of that order, which would split it.", "The remaining notes are on the crystal's structure and ground state.", "With spin–orbit coupling a gap in r²SCAN+U is usually too narrow, so it needn't be nearer the real one than the gap without.", "r²SCAN+U can choose the wrong magnetic order, or give one to a crystal that really has none."], "caution": "The crystal's structure or ground state is in some doubt; see the notes after the results.", "values": {"sites": {"Cs": {"Vzz_1e21_V_per_m2": 1.3, "asymmetry": 0.49, "isotope": "133Cs", "quadrupole_coupling_size_MHz": 0.108, "highest_NQR_line_MHz": 0.023}, "K": {"Vzz_1e21_V_per_m2": 0.31, "asymmetry": 0.52, "isotope": "39K", "quadrupole_coupling_size_MHz": 0.451, "highest_NQR_line_MHz": 0.236}, "Pu": {"Vzz_1e21_V_per_m2": null}, "Br1": {"Vzz_1e21_V_per_m2": 12.4, "asymmetry": 0.27, "Vzz_axis": "towards a neighbouring Pu", "isotope": "79Br", "quadrupole_coupling_size_MHz": 92.7, "highest_NQR_line_MHz": 46.9}, "Br2": {"Vzz_1e21_V_per_m2": 11.2, "asymmetry": 0.49, "Vzz_axis": "at 12° to its shortest bond (to Pu)", "isotope": "79Br", "quadrupole_coupling_size_MHz": 83.9, "highest_NQR_line_MHz": 43.6}, "Br3": {"Vzz_1e21_V_per_m2": 11.9, "asymmetry": 0.41, "Vzz_axis": "towards a neighbouring Pu", "isotope": "79Br", "quadrupole_coupling_size_MHz": 89.2, "highest_NQR_line_MHz": 45.8}, "Br4": {"Vzz_1e21_V_per_m2": 10.6, "asymmetry": 0.13, "Vzz_axis": "towards a neighbouring Pu", "isotope": "79Br", "quadrupole_coupling_size_MHz": 79.2, "highest_NQR_line_MHz": 39.7}, "Br5": {"Vzz_1e21_V_per_m2": 9.75, "asymmetry": 0.08, "Vzz_axis": "towards a neighbouring Pu", "isotope": "79Br", "quadrupole_coupling_size_MHz": 72.8, "highest_NQR_line_MHz": 36.4}, "Br6": {"Vzz_1e21_V_per_m2": 10.9, "asymmetry": 0.23, "Vzz_axis": "towards a neighbouring Pu", "isotope": "79Br", "quadrupole_coupling_size_MHz": 81.3, "highest_NQR_line_MHz": 41.0}}}, "structure": {"cell": {"a": 7.795, "b": 13.727, "c": 12.638, "beta": 90.15}, "sites": [["Cs", "4a", 0, 0.0032, 0], ["K", "4a", 0.005, 0.3289, 0.2794], ["Pu", "4a", 0.0026, 0.3376, 0.8654], ["Br", "4a", 0.0585, 0.1676, 0.7527], ["Br", "4a", 0.219, 0.1076, 0.2473], ["Br", "4a", 0.2213, 0.4513, 0.7452], ["Br", "4a", 0.2676, 0.2722, 0.9926], ["Br", "4a", 0.2795, 0.2622, 0.4958], ["Br", "4a", 0.4667, 0.0047, 0.9849]], "relaxed_in": "r²SCAN+U (U = 1 eV on Pu)", "starting_structure": "a calculated one from the Alexandria database"}, "ground_state": {"method": "r²SCAN+U", "program": "dft", "energy_above_hull_meV_per_atom": 18, "magnetic_order": "ferromagnetic", "kind_of_order_is_decided_in_this_method": false}, "notes_on_the_results": {"notes": ["In 10²¹ V/m², Vzz comes out as −22.5 (asymmetry 0.31) at Pu. That isn't given as a value, since the f shell may be partly filled, and this calculation can't be relied on for which of its orbitals are filled.", "By Löwdin's projections, Br1's p orbital along the axis of Vzz holds 1.70 electrons, and the two across it 1.83 each on average; Br2's p orbital along the axis of Vzz holds 1.71 electrons, and the two across it 1.82 each on average; Br3's p orbital along the axis of Vzz holds 1.70 electrons, and the two across it 1.83 each on average. These counts move charge from anions to cations, so they compare only between sites with like neighbours, and to about 0.03 electron. In our tests an imbalance of under 0.2 electron followed the gradient poorly.", "The remaining notes are on the crystal's structure and ground state.", "The crystal's relaxation moved far from the starting structure.", "The crystal's relaxation began in space group P-31c with 18 atoms in the primitive cell, and didn't keep that symmetry.", "The ground state's moments on plutonium are the spins alone, without the orbital moments that spin–orbit coupling brings. The real moments on plutonium, and their order, may be quite different, or they may vanish.", "The magnetic order is undecided, since the lowest states are too close to rank with confidence. The spins lie 7.7 Å or more apart and hardly couple, so they would be paramagnetic at all but the lowest temperatures.", "The electrons with a U may settle in several states, and this is the lowest that a search found in this cell. An order of f orbitals can distort a crystal far more here than it really does."]}, "run_times": {"this_property": ["r²SCAN+U single point with electric field gradients (18 atoms, 108 k-points, spin-polarised): 2.1 min on 16 vCPUs (Intel Xeon).", "r²SCAN+U single point (18 atoms, 108 k-points, spin-polarised): 3.5 min on 16 vCPUs (Intel Xeon).", "Together these used 89 vCPU-minutes."]}}